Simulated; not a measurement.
{"formula": "HoAlGe", "space_group": "Cmcm", "property": "orbital make-up of the electronic states", "method": {"name": "r²SCAN, with Löwdin's projections of the states", "program": "our DFT code", "known_error": "In our tests on 61 crystals, our DFT code and VASP agreed within 0.05 eV on a centre and 1 point on a share nine times in ten, but another choice of orbitals often changes a share by 10 to 60% of itself, and typically moves a centre by 0.1 eV, or by 0.3 for an early metal's d and 0.7 for a metal's p."}, "notes": ["Our DFT code projects the states on free atoms' orbitals, made orthogonal by Löwdin's method, and our own script averages over energy, so counts and shares are approximate.", "A shell's centre is the mean energy of the middle 80% of its filled states, over all its element's atoms, and its marks are the means around their 10% and 90% points. Its count includes its share of the bonds, so a formally empty shell has one too.", "Energies are from the Fermi level, and states are counted down to −17 eV. A shell may have gaps between its marks, so its centre is a mean and needn't be a level. Weight in a distant band can pull a mark far out, and the centre too.", "Densities of states are of both spins, and are converged to about 5%, except beside narrow peaks and in dips. Those at the Fermi level are averaged over about 0.1 eV, so beside a steep edge they take in its tail.", "The rest of the states lies in shells that aren't named, such as most elements' outer s, or in no orbital, as between the atoms. Most metals' empty p shells aren't projected on, so their neighbours' counts and shares take in part of that weight.", "The d shell of Ho is wide enough to take in part of the neighbours' states, so its weight in the filled states and at the Fermi level can be too high.", "The remaining notes are on the crystal's structure and ground state.", "Ho is calculated as trivalent, with its 4f electrons held in the core, so their moment and levels are left out. Its PAW file is pslibrary's, regenerated with an added f projector that was set by agreement with VASP."], "structure": {"cell": {"a": 4.021, "b": 10.376, "c": 5.712}, "sites": [["Ho", "4c", 0, 0.3106, 0.25], ["Al", "4a", 0, 0, 0], ["Ge", "4c", 0, 0.6068, 0.25]], "relaxed_in": "r²SCAN", "starting_structure": "a calculated one from the Materials Project"}, "values": {"filled_shells": {"Ho 5d": {"electrons_per_atom": 2.3, "centre_eV": -2.49, "lower_mark_eV": -7.4, "upper_mark_eV": -0.5}, "Al 3p": {"electrons_per_atom": 2.0, "centre_eV": -4.0, "lower_mark_eV": -9.7, "upper_mark_eV": -1.2}, "Ge 4s": {"electrons_per_atom": 1.3, "centre_eV": -8.82, "lower_mark_eV": -10.7, "upper_mark_eV": -4.0}, "Ge 4p": {"electrons_per_atom": 3.0, "centre_eV": -3.02, "lower_mark_eV": -6.1, "upper_mark_eV": -0.9}}, "states_at_the_fermi_level_per_eV_per_atom": 0.25, "mean_states_per_eV_per_atom_in_ranges_from_the_fermi_level": {"−1.5 to 0 eV": 0.43, "−0.3 to 0 eV": 0.3, "0 to 0.3 eV": 0.22, "0 to 1.5 eV": 0.36}, "shares_at_the_fermi_level_percent": {"Ho 5d": 46, "Ge 4p": 29, "Al 3p": 12, "Ge 4s": 2, "the rest": 11}, "states_at_the_fermi_level_per_eV_per_atom_of_its_element": {"Ho 5d": 0.35, "Al 3p": 0.087, "Ge 4s": 0.017, "Ge 4p": 0.22}}, "ground_state": {"method": "r²SCAN", "program": "our DFT code", "energy_above_hull_meV_per_atom": 0, "magnetic_order_without_4f_moments": "none"}, "notes_on_the_results": {"notes": ["Within 1.5 eV of the Fermi level the density of states, per eV and atom and averaged over about 0.1 eV, is highest (0.68) at −1.45 eV. Within 1.5 eV of the Fermi level it is lowest (0.20) at +0.45 eV."]}, "run_times": {"this_property": ["Our DFT code, r²SCAN single point with density of states (6 atoms, 600 k-points, 3,888-point k-mesh for the density of states): 13 s on 16 vCPUs (AMD EPYC)."]}}